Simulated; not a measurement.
{"formula": "YHf", "space_group": "P-6m2", "property": "electric field gradients and quadrupole couplings", "method": {"name": "r²SCAN", "program": "dft", "known_error": "In our tests on 74 crystals, 83 quadrupole couplings of various elements lay typically 10% from the measured ones, and within 25% four times in five, though small ones can be far off."}, "notes": ["The gradients are for atoms at rest. Vzz is the tensor's principal value of largest size. A coupling is the size of eQVzz/h, for the isotope's tabulated quadrupole moment Q (Stone, IAEA, INDC(NDS)-0833, 2021).", "Spin–orbit coupling is left out, which can move the gradients at and beside Hf. In our tests it moved some heavy elements' by next to nothing, and Bi's in Bi₂Se₃ by over half."], "caution": "Some of these results are doubtful; see the notes after them.", "values": {"sites": {"Y": {"Vzz_1e21_V_per_m2": -1.08, "asymmetry": 0.0}, "Hf": {"Vzz_1e21_V_per_m2": 21.8, "asymmetry": 0.0, "Vzz_axis": "along c", "isotope": "177Hf", "quadrupole_coupling_size_MHz": 1774, "highest_NQR_line_MHz": 380}}}, "structure": {"cell": {"a": 3.394, "c": 5.348}, "sites": [["Y", "1a", 0, 0, 0], ["Hf", "1d", "1/3", "2/3", 0.5]], "relaxed_in": "r²SCAN", "starting_structure": "a calculated one from the Open Quantum Materials Database"}, "ground_state": {"method": "r²SCAN", "program": "dft", "energy_above_hull_meV_per_atom": 204, "magnetic_order": "none"}, "notes_on_the_results": {"notes": ["At Y, a coarser mesh of k-points may change the gradient by up to a quarter, or by 0.04 × 10²¹ V/m² where it is small."]}, "run_times": {"this_property": ["r²SCAN single point with electric field gradients, 2 runs (2 atoms): 23 s (8,640 k-points) and 55 s (22,869 k-points) on 4 vCPUs (Intel Xeon)."]}}